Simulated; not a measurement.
{"formula": "Cs2RbTiCl6", "space_group": "C2/m", "property": "band gap", "method": {"name": "HSE06, without phonons or spin–orbit coupling", "program": "dft", "known_error": "In our tests on 44 magnetic insulators of 3d metals, HSE06 missed the measured gap, mostly an edge of absorption, by 0.7 eV on average, and was usually too wide."}, "notes": ["Excitations within a partly filled d shell can absorb light far below this gap.", "Coordinates of k are in the reciprocal axes of the conventional cell.", "The remaining notes are on the crystal's structure and ground state.", "The crystal's structure is within 0.1 Å of space group I4/m.", "r²SCAN+U+rVV10 can choose the wrong magnetic order, or give one to a crystal that really has none.", "A U can give moments to a compound with one d electron that really has none, as it does the metal SrVO₃, and VO₂, whose ions really pair.", "With a U, an order of the d orbitals can distort a crystal far more than it really does."], "caution": "The crystal's structure or ground state is in some doubt; see the notes after the results.", "values": {"band_gap_eV": 2.73, "gap_type": "direct", "valence_top_at": "zone-boundary point k = (0, 1, 0)", "conduction_bottom_at": "zone-boundary point k = (0, 1, 0)", "least_direct_gap_eV": 2.73, "sizes_of_the_largest_moments_within_atomic_spheres_μB": {"Ti": 0.83}}, "structure": {"cell": {"a": 10.766, "b": 11.156, "c": 7.595, "beta": 134.75}, "sites": [["Cs", "4g", 0, 0.2506, 0], ["Rb", "2c", 0, 0, 0.5], ["Ti", "2d", 0, 0.5, 0.5], ["Cl", "4h", 0, 0.2789, 0.5], ["Cl", "4i", 0.2295, 0, 0.3956], ["Cl", "4i", 0.3311, 0, 0.0611]], "relaxed_in": "r²SCAN+U+rVV10 (U = 1.4 eV on Ti)", "starting_structure": "a calculated one from the Alexandria database"}, "ground_state": {"method": "r²SCAN+U+rVV10", "program": "dft", "energy_above_hull_meV_per_atom": 8, "band_gap_eV": 1.73, "magnetic_order": "ferromagnetic", "kind_of_order_is_decided_in_this_method": false}, "notes_on_the_results": {"notes": ["Both edges belong to the majority spin.", "The remaining notes are on the crystal's structure and ground state.", "The crystal's relaxation moved far from the starting structure.", "The crystal's relaxation began in space group Fm-3m with 10 atoms in the primitive cell, and didn't keep that symmetry.", "The magnetic order is undecided, since the lowest states are too close to rank with confidence. The spins lie 7.6 Å or more apart and hardly couple, so they would be paramagnetic at all but the lowest temperatures.", "The gap depends on the order: in r²SCAN+U+rVV10 and on the same k-points, another state, with opposed spins and no net moment, has a gap that is 0.13 eV wider."]}, "run_times": {"this_property": ["HSE06 single point with band energies (10 atoms, 3×3×3 k-mesh, bands at 7 k-points, spin-polarised): 26 s on 16 vCPUs (AMD EPYC)."]}}